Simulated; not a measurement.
{"formula": "LiMn2F6", "space_group": "C2", "property": "Bader charges", "method": {"name": "r²SCAN+U (U = 1.7 eV on Mn), with Bader's analysis of the density", "program": "our DFT code", "known_error": "In our tests on over 100 crystals, our DFT code's and VASP's mean charges of an element differed by 0.01 e in the median, and by about 0.3 e at most, in perchlorates, where our DFT code's match a calculation with all the electrons."}, "notes": ["Sites are numbered by element in the order of the structure's list, and are given only where an element's atoms differ by 0.05 e or more.", "A Bader charge is not an oxidation state: in a salt it's usually smaller, and in an alloy it also counts how the atoms share the space.", "Our own script averages the atoms' charges, and gives any maximum of the density on a bond between two like atoms of a non-metal or metalloid to those atoms.", "The remaining notes are on the crystal's structure and ground state.", "In our tests on five chlorides and bromides, the gap in r²SCAN with a U was up to 1.5 eV too narrow. We have tested no fluoride, whose gap may be several eV too narrow.", "r²SCAN+U can choose the wrong magnetic order, or give one to a crystal that really has none."], "caution": "The crystal's structure or ground state is in some doubt; see the notes after the results.", "values": {"mean_charges_e": {"Li": 0.93, "Mn": 1.84, "F": -0.77}, "charges_of_unlike_sites_e": {"Mn1": 1.66, "Mn2": 2.03, "F1": -0.74, "F2": -0.75, "F3": -0.82}, "mean_basin_volumes_Å3": {"Li": 3.5, "Mn": 8.9, "F": 14.5}}, "structure": {"cell": {"a": 5.553, "b": 8.82, "c": 4.418, "beta": 92.01}, "sites": [["Li", "2a", 0, 0, 0], ["Mn", "2b", 0, 0.3087, 0.5], ["Mn", "2b", 0, 0.657, 0.5], ["F", "4c", 0.137, 0.5018, 0.2725], ["F", "4c", 0.1455, 0.8091, 0.2731], ["F", "4c", 0.1694, 0.1504, 0.2458]], "relaxed_in": "r²SCAN+U (U = 1.7 eV on Mn)", "starting_structure": "a calculated one from the Materials Project"}, "ground_state": {"method": "r²SCAN+U", "program": "our DFT code", "energy_above_hull_meV_per_atom": 73, "magnetic_order": "ferromagnetic", "kind_of_order_is_decided_in_this_method": false}, "notes_on_the_results": {"notes": ["The remaining notes are on the crystal's structure and ground state.", "Another structure of this formula, one from the Materials Project in space group P321, lies 65 meV per atom below the crystal.", "The magnetic order is undecided, since the lowest states are too close to rank with confidence.", "The gap depends on the order: in r²SCAN+U and on the same k-points, another state, with opposed spins and no net moment, has a gap that is 0.18 eV wider."]}, "run_times": {"this_property": ["Our DFT code, r²SCAN+U single point with Bader charges (9 atoms, 360 k-points, spin-polarised): 16 s on 16 vCPUs (AMD EPYC)."]}}